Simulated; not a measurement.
{"formula": "IrInGa", "space_group": "P-62m", "property": "electric field gradients and quadrupole couplings", "method": {"name": "r²SCAN", "program": "dft", "known_error": "These runs use's own PAW data, which differ from the ground state's."}, "notes": ["The gradients are for atoms at rest. Vzz is the tensor's principal value of largest size. A coupling is the size of eQVzz/h, for the isotope's tabulated quadrupole moment Q (Stone, IAEA, INDC(NDS)-0833, 2021). A site's number counts its element's sites in the structure's order.", "Spin–orbit coupling is left out, which can move the gradients at and beside Ir and In. In our tests it moved some heavy elements' by next to nothing, and Bi's in Bi₂Se₃ by over half."], "caution": "Some of these results are doubtful; see the notes after them.", "structure": {"cell": {"a": 6.989, "c": 3.663}, "sites": [["Ir", "1a", 0, 0, 0], ["Ir", "2d", "1/3", "2/3", 0.5], ["In", "3f", 0.3948, 0, 0], ["Ga", "3g", 0.7383, 0, 0.5]], "relaxed_in": "r²SCAN", "starting_structure": "a calculated one from the Alexandria database"}, "values": {"sites": {"Ir1": {"Vzz_1e21_V_per_m2": 20.5, "asymmetry": 0.0, "Vzz_axis": "along c", "isotope": "191Ir", "quadrupole_coupling_size_MHz": 404, "highest_NQR_line_MHz": 202}, "Ir2": {"Vzz_1e21_V_per_m2": 7.19, "asymmetry": 0.0, "Vzz_axis": "along c", "isotope": "191Ir", "quadrupole_coupling_size_MHz": 142, "highest_NQR_line_MHz": 71.0}, "In": {"Vzz_1e21_V_per_m2": -2.36, "asymmetry": 0.92, "isotope": "115In", "quadrupole_coupling_size_MHz": 44.0, "highest_NQR_line_MHz": 6.81}, "Ga": {"Vzz_1e21_V_per_m2": -4.29, "asymmetry": 0.06, "isotope": "69Ga", "quadrupole_coupling_size_MHz": 17.7, "highest_NQR_line_MHz": 8.88}}}, "ground_state": {"method": "r²SCAN", "program": "dft", "energy_above_hull_meV_per_atom": 79, "magnetic_order": "none"}, "notes_on_the_results": {"notes": ["By Löwdin's projections in the DFT code, Ir1's d orbitals hold 8.18 electrons, and dxy + dx²−y² − (dxz + dyz)/2 − dz² is +0.05, with z along the axis of Vzz; Ir2's d orbitals hold 8.23 electrons, and dxy + dx²−y² − (dxz + dyz)/2 − dz² is −0.08, with z along the axis of Vzz. These counts move charge from anions to cations, so they compare only between sites with like neighbours, and to about 0.03 electron. A positive imbalance makes Vzz more positive, but uneven p orbitals, which aren't counted, often outweigh it.", "The gradient at Ir1 and Ir2 is less sure than the known error says.", "At In and Ga, a coarser mesh of k-points may change the gradient by up to a quarter, or by 0.04 × 10²¹ V/m² where it is small.", "Where the asymmetry is near 1, Vzz's sign and axis say little.", "The remaining notes are on the crystal's structure and ground state.", "Another structure of this formula, one from Alexandria in space group Pnma, lies 75 meV per atom below the crystal."]}, "run_times": {"this_property": ["r²SCAN single point with electric field gradients (9 atoms, 3,168 k-points): 1.8 min on 4 vCPUs (Intel Xeon).", "r²SCAN single point with electric field gradients on a coarser k-mesh as a check (9 atoms, 1,377 k-points): 34 s on 4 vCPUs (Intel Xeon).", "r²SCAN single point (9 atoms, 686 k-points): 47 s on 4 vCPUs (Intel Xeon).", "Together these used 13 vCPU-minutes."]}}